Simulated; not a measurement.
{"formula": "Sc5As4Se", "space_group": "Immm", "property": "surface energy and work function", "of": {"face": "(0 1 0)", "termination": "Sc5As4Se, with Sc5As4Se at 2.73 Å beneath it as cut"}, "method": {"name": "r²SCAN on a slab", "program": "dft", "known_error": "In our r²SCAN tests, work functions were 0.2 eV too low on average and up to 0.7 (37 faces of 16 crystals), and five elements' mean surface energies within 21% of measurement; compounds' are untested."}, "notes": ["The surface stress is rough: in our test on one face of a metal, it went from 0.8 to 1.9 N/m with the mesh and the thickness.", "The cut breaks 10.7 Sc–As (2.73 to 2.74 Å) and 2.7 Sc–Se (2.73 Å) bonds per nm², for the two new faces together.", "The slab is bare and stoichiometric. A learned potential (PET-OMat) chose its cut and starting positions, from which r²SCAN relaxed it. A reconstruction may have been missed, and no other thickness was tried."], "structure": {"cell": {"a": 3.871, "b": 5.467, "c": 19.35}, "sites": [["Sc", "2a", 0, 0, 0], ["Sc", "4i", 0, 0, 0.1993], ["Sc", "4i", 0, 0, 0.395], ["As", "4j", 0.5, 0, 0.0991], ["As", "4j", 0.5, 0, 0.2995], ["Se", "2d", 0.5, 0, 0.5]], "relaxed_in": "r²SCAN", "starting_structure": "a calculated one from the Alexandria database", "slab": {"atoms": 40, "thickness_A": 10.9, "surface_cell": {"a": 3.87, "b": 19.35, "gamma": 90.0}}}, "values": {"surface_energy_J_per_m2": 0.69, "work_function_eV": 3.74, "tensile_surface_stress_averaged_over_directions_N_per_m": 1.7, "outer_atoms_move_out_from_slab_middle_A": {"As": 0.11, "Sc": -0.14, "Se": 0.14}}, "ground_state": {"method": "r²SCAN", "program": "dft", "energy_above_hull_meV_per_atom": 3, "magnetic_order": "none"}, "run_times": {"this_property": ["The learned potential PET-OMat, first guess at the structure, which DFT may not use (10 atoms): 10 s on 4 vCPUs (AMD EPYC).", "The learned potential PET-OMat, screening and relaxations of candidate slabs, 3 runs (at most 112 atoms): from 48 s (1 face) to 3.2 min (14 faces) on 16 vCPUs (AMD EPYC), summing to 5.0 min.", "r²SCAN relaxation in a fixed cell, 4 runs (cell with vacuum): from 35 s (40 atoms, 35 k-points, 4 steps) to 1.8 min (60 atoms, 20 k-points, 4 steps) on 16 vCPUs (AMD EPYC), summing to 4.6 min.", "r²SCAN single point, 8 runs: from 27 s (10 atoms, 1,008 k-points) to 2.5 min (60 atoms, 42 k-points, cell with vacuum) on 16 vCPUs (AMD EPYC), summing to 9.3 min.", "Together these used 5.0 vCPU-hours.", "These runs were for 4 cuts of its faces together."]}}